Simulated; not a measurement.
{"formula": "CrMnNi4Sn2", "space_group": "R-3m", "property": "orbital make-up of the electronic states", "method": {"name": "r²SCAN, with Löwdin's projections of the states", "program": "our DFT code", "known_error": "In our tests on 61 crystals, our DFT code and VASP agreed within 0.05 eV on a centre and 1 point on a share nine times in ten, but another choice of orbitals often changes a share by 10 to 60% of itself, and typically moves a centre by 0.1 eV, or by 0.3 for an early metal's d and 0.7 for a metal's p."}, "notes": ["Our DFT code projects the states on free atoms' orbitals, made orthogonal by Löwdin's method, and our own script averages over energy, so counts and shares are approximate.", "A shell's centre is the mean energy of the middle 80% of its filled states, over all its element's atoms, and its marks are the means around their 10% and 90% points. Its count includes its share of the bonds, so a formally empty shell has one too.", "Energies are from the Fermi level, and states are counted down to −12 eV, or −17 for Cr 3d, Sn 5s and Sn 5p. A shell may have gaps between its marks, so its centre is a mean and needn't be a level. Weight in a distant band can pull a mark far out, and the centre too.", "Densities of states are of both spins, and are converged to about 5%, except beside narrow peaks and in dips. Those at the Fermi level are averaged over about 0.1 eV, so beside a steep edge they take in its tail.", "The rest of the states lies in shells that aren't named, such as most elements' outer s, or in no orbital, as between the atoms. Most metals' empty p shells aren't projected on, so their neighbours' counts and shares take in part of that weight.", "These states are calculated without spin–orbit coupling, which would split Sn 5p.", "The remaining notes are on the crystal's structure and ground state.", "r²SCAN puts the magnetic metals Cr, Fe and Co too low in energy beside many of their compounds, so one that has been made can seem unstable, most of all where that element is among its competing phases.", "r²SCAN can give a metal moments that are too large, or that the real one lacks, and can choose the wrong order."], "structure": {"cell": {"a": 4.257, "c": 20.892}, "sites": [["Cr", "3a", 0, 0, 0], ["Mn", "3b", 0, 0, 0.5], ["Ni", "6c", 0, 0, 0.1275], ["Ni", "6c", 0, 0, 0.3771], ["Sn", "6c", 0, 0, 0.252]], "relaxed_in": "r²SCAN", "starting_structure": "a calculated one from the Alexandria database"}, "values": {"filled_shells": {"Cr 3d": {"electrons_per_atom": 5.1, "centre_eV": -1.87, "lower_mark_eV": -4.4, "upper_mark_eV": -0.5}, "Mn 3d": {"electrons_per_atom": 5.6, "centre_eV": -3.07, "lower_mark_eV": -4.7, "upper_mark_eV": -1.3}, "Ni 3d": {"electrons_per_atom": 9.0, "centre_eV": -2.07, "lower_mark_eV": -3.6, "upper_mark_eV": -0.9}, "Sn 5s": {"electrons_per_atom": 1.4, "centre_eV": -8.84, "lower_mark_eV": -10.4, "upper_mark_eV": -4.4}, "Sn 5p": {"electrons_per_atom": 3.3, "centre_eV": -4.29, "lower_mark_eV": -6.4, "upper_mark_eV": -1.4}}, "states_at_the_fermi_level_per_eV_per_atom": 0.56, "mean_states_per_eV_per_atom_in_ranges_from_the_fermi_level": {"−1.5 to 0 eV": 1.08, "−0.3 to 0 eV": 0.74, "0 to 0.3 eV": 0.52, "0 to 1.5 eV": 0.42}, "shares_at_the_fermi_level_percent": {"Ni 3d": 53, "Cr 3d": 15, "Sn 5p": 15, "Mn 3d": 6, "Sn 5s": 2, "the rest": 8}, "states_at_the_fermi_level_per_eV_per_atom_of_its_element": {"Cr 3d": 0.68, "Mn 3d": 0.28, "Ni 3d": 0.59, "Sn 5s": 0.044, "Sn 5p": 0.33}}, "ground_state": {"method": "r²SCAN", "program": "our DFT code", "energy_above_hull_meV_per_atom": 47, "magnetic_order": "ferromagnetic"}, "notes_on_the_results": {"notes": ["Within 1.5 eV of the Fermi level the density of states, per eV and atom and averaged over about 0.1 eV, is highest (1.96) at −1.40 eV. It stays above half of that from −2.98 to −0.88 eV, which reaches beyond those 1.5 eV. Within 1.5 eV of the Fermi level it is lowest (0.31) at +1.15 eV."]}, "run_times": {"this_property": ["Our DFT code, r²SCAN single point with density of states (8 atoms, 10×10×10 k-mesh, 18×18×18 k-mesh for the density of states, spin-polarised): 47 s on 16 vCPUs (AMD EPYC)."]}}